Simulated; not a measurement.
{"formula": "C10H12CoNO7P", "space_group": "P-1", "property": "electric field gradients and quadrupole couplings", "method": {"name": "r²SCAN+rVV10", "program": "dft", "known_error": "In our tests on 74 crystals, none a known magnet or with a U, 83 quadrupole couplings lay typically 10% from the measured ones, but small ones can be far off, and in four salts with nearly degenerate d orbitals Fe's Mössbauer splittings were mostly 1.6 to 3 times too large."}, "notes": ["The gradients are for atoms at rest. Vzz is the tensor's principal value of largest size. A coupling is the size of eQVzz/h, for the isotope's tabulated quadrupole moment Q (Stone, IAEA, INDC(NDS)-0833, 2021). A site's number counts its element's sites in the structure's order.", "The gradients are those of the magnetic state, whose order, uneven filling of the orbitals or slight distortion can give a site a gradient or an asymmetry that the structure's symmetry forbids. Where it makes a site's atoms differ, the largest is given. An NQR line leaves out the hyperfine field of that order, which would split it.", "Our tests had no ²H, and no ¹⁴N in a molecule. Where water or a CH₃, NH₃ or NH₄ group turns, a measured coupling is an average, and can be far smaller.", "The remaining notes are on the crystal's structure and ground state.", "Without a U, the gap in r²SCAN+rVV10 of a compound with moments on an open d shell can be several times too narrow.", "r²SCAN+rVV10 can choose the wrong magnetic order, or give one to a crystal that really has none."], "caution": "Some of these results are doubtful; see the notes after them.", "values": {"sites": {"N": {"Vzz_1e21_V_per_m2": -7.09, "asymmetry": 0.16, "isotope": "14N", "quadrupole_coupling_size_MHz": 3.5, "highest_NQR_line_MHz": 2.77}, "H1": {"Vzz_1e21_V_per_m2": 2.89, "asymmetry": 0.07, "isotope": "2H", "quadrupole_coupling_size_MHz": 0.2, "highest_NQR_line_MHz": 0.153}, "H2": {"Vzz_1e21_V_per_m2": 2.88, "asymmetry": 0.07, "isotope": "2H", "quadrupole_coupling_size_MHz": 0.199, "highest_NQR_line_MHz": 0.153}, "H3": {"Vzz_1e21_V_per_m2": 2.65, "asymmetry": 0.07, "isotope": "2H", "quadrupole_coupling_size_MHz": 0.183, "highest_NQR_line_MHz": 0.141}, "H4": {"Vzz_1e21_V_per_m2": 2.51, "asymmetry": 0.1, "isotope": "2H", "quadrupole_coupling_size_MHz": 0.173, "highest_NQR_line_MHz": 0.134}, "H5": {"Vzz_1e21_V_per_m2": 2.8, "asymmetry": 0.04, "isotope": "2H", "quadrupole_coupling_size_MHz": 0.194, "highest_NQR_line_MHz": 0.147}, "H6": {"Vzz_1e21_V_per_m2": 2.28, "asymmetry": 0.16, "isotope": "2H", "quadrupole_coupling_size_MHz": 0.157, "highest_NQR_line_MHz": 0.124}, "H7": {"Vzz_1e21_V_per_m2": 2.91, "asymmetry": 0.07, "isotope": "2H", "quadrupole_coupling_size_MHz": 0.201, "highest_NQR_line_MHz": 0.154}, "H8": {"Vzz_1e21_V_per_m2": 3.57, "asymmetry": 0.14, "isotope": "2H", "quadrupole_coupling_size_MHz": 0.247, "highest_NQR_line_MHz": 0.194}, "H9": {"Vzz_1e21_V_per_m2": 3.16, "asymmetry": 0.13, "isotope": "2H", "quadrupole_coupling_size_MHz": 0.218, "highest_NQR_line_MHz": 0.171}, "H10": {"Vzz_1e21_V_per_m2": 2.67, "asymmetry": 0.08, "isotope": "2H", "quadrupole_coupling_size_MHz": 0.185, "highest_NQR_line_MHz": 0.142}, "H11": {"Vzz_1e21_V_per_m2": 2.9, "asymmetry": 0.05, "isotope": "2H", "quadrupole_coupling_size_MHz": 0.201, "highest_NQR_line_MHz": 0.153}, "H12": {"Vzz_1e21_V_per_m2": 2.51, "asymmetry": 0.04, "isotope": "2H", "quadrupole_coupling_size_MHz": 0.173, "highest_NQR_line_MHz": 0.132}, "Co": {"Vzz_1e21_V_per_m2": 9.79, "asymmetry": 0.61, "Vzz_axis": "at 59° to its shortest bond (to O)", "isotope": "59Co", "quadrupole_coupling_size_MHz": 99.4, "highest_NQR_line_MHz": 20.5}, "C1": {"Vzz_1e21_V_per_m2": 3.49, "asymmetry": 0.08}, "C2": {"Vzz_1e21_V_per_m2": 2.59, "asymmetry": 0.15}, "C3": {"Vzz_1e21_V_per_m2": 3.22, "asymmetry": 0.55}, "C4": {"Vzz_1e21_V_per_m2": 3.52, "asymmetry": 0.06}, "C5": {"Vzz_1e21_V_per_m2": 3.68, "asymmetry": 0.81}, "C6": {"Vzz_1e21_V_per_m2": 2.07, "asymmetry": 0.71}, "C7": {"Vzz_1e21_V_per_m2": 3.21, "asymmetry": 0.31}, "C8": {"Vzz_1e21_V_per_m2": 3.05, "asymmetry": 0.51}, "C9": {"Vzz_1e21_V_per_m2": 3.46, "asymmetry": 0.08}, "C10": {"Vzz_1e21_V_per_m2": 2.79, "asymmetry": 0.1}, "P": {"Vzz_1e21_V_per_m2": 1.08, "asymmetry": 0.71}, "O1": {"Vzz_1e21_V_per_m2": -14.0, "asymmetry": 0.5, "isotope": "17O", "quadrupole_coupling_size_MHz": 8.68, "highest_NQR_line_MHz": 2.49}, "O2": {"Vzz_1e21_V_per_m2": -13.0, "asymmetry": 0.37, "isotope": "17O", "quadrupole_coupling_size_MHz": 8.03, "highest_NQR_line_MHz": 2.35}, "O3": {"Vzz_1e21_V_per_m2": 8.69, "asymmetry": 0.67, "isotope": "17O", "quadrupole_coupling_size_MHz": 5.38, "highest_NQR_line_MHz": 1.5}, "O4": {"Vzz_1e21_V_per_m2": 8.98, "asymmetry": 0.29, "isotope": "17O", "quadrupole_coupling_size_MHz": 5.56, "highest_NQR_line_MHz": 1.64}, "O5": {"Vzz_1e21_V_per_m2": 12.6, "asymmetry": 0.15, "isotope": "17O", "quadrupole_coupling_size_MHz": 7.78, "highest_NQR_line_MHz": 2.32}, "O6": {"Vzz_1e21_V_per_m2": -12.4, "asymmetry": 0.77, "isotope": "17O", "quadrupole_coupling_size_MHz": 7.68, "highest_NQR_line_MHz": 2.11}, "O7": {"Vzz_1e21_V_per_m2": 8.79, "asymmetry": 0.11, "isotope": "17O", "quadrupole_coupling_size_MHz": 5.44, "highest_NQR_line_MHz": 1.63}}}, "structure": {"cell": {"a": 5.292, "b": 5.584, "c": 20.341, "alpha": 95.33, "beta": 94.11, "gamma": 108.05}, "sites": [["N", "2i", 0.1992, 0.1366, 0.2996], ["H", "2i", 0.0687, 0.8631, 0.8106], ["H", "2i", 0.0881, 0.4604, 0.3142], ["H", "2i", 0.1282, 0.8105, 0.6578], ["H", "2i", 0.2177, 0.7855, 0.269], ["H", "2i", 0.1999, 0.6357, 0.9002], ["H", "2i", 0.2239, 0.098, 0.0162], ["H", "2i", 0.2789, 0.3334, 0.7869], ["H", "2i", 0.3796, 0.8374, 0.5676], ["H", "2i", 0.4255, 0.8849, 0.4319], ["H", "2i", 0.5027, 0.1141, 0.2433], ["H", "2i", 0.4081, 0.1085, 0.877], ["H", "2i", 0.4251, 0.6012, 0.7026], ["Co", "2i", 0.1308, 0.2007, 0.5633], ["C", "2i", -0.0017, 0.5711, 0.8752], ["C", "2i", 0.0761, 0.3021, 0.1745], ["C", "2i", 0.1137, 0.8874, 0.3004], ["C", "2i", 0.0809, 0.2953, 0.339], ["C", "2i", 0.1043, 0.7937, 0.0582], ["C", "2i", 0.1872, 0.646, 0.1073], ["C", "2i", 0.3347, 0.3877, 0.2071], ["C", "2i", 0.419, 0.2592, 0.2629], ["C", "2i", 0.4484, 0.7273, 0.1382], ["C", "2i", 0.5205, 0.6, 0.1878], ["P", "2i", 0.2481, 0.4025, 0.4236], ["O", "2i", 0.0702, 0.2261, 0.6681], ["O", "2i", 0.1266, 0.2691, 0.9689], ["O", "2i", 0.1476, 0.1701, 0.4615], ["O", "2i", 0.165, 0.6306, 0.4478], ["O", "2i", 0.2946, 0.9981, 0.0478], ["O", "2i", 0.4069, 1.0147, 0.584], ["O", "2i", 0.4519, 0.5305, 0.5808]], "relaxed_in": "r²SCAN+rVV10", "starting_structure": "a measured one from the Crystallography Open Database"}, "ground_state": {"method": "r²SCAN+rVV10", "program": "dft", "energy_above_hull_meV_per_atom": 170, "magnetic_order": "antiferromagnetic"}, "notes_on_the_results": {"notes": ["By Löwdin's projections, Co's d orbitals hold 7.25 electrons, and dxy + dx²−y² − (dxz + dyz)/2 − dz² is −0.07, with z along the axis of Vzz. These counts move charge from anions to cations, so they compare only between sites with like neighbours, and to about 0.03 electron. A positive imbalance makes Vzz more positive, but uneven p orbitals, which aren't counted, often outweigh it.", "Where the asymmetry is near 1, Vzz's sign and axis say little."]}, "run_times": {"this_property": ["r²SCAN+rVV10 single point with electric field gradients (128 atoms, 36 k-points, spin-polarised): 8.7 min on 16 vCPUs (AMD EPYC).", "r²SCAN+rVV10 single point with electric field gradients (128 atoms, 36 k-points, spin-polarised): 16 min on 32 vCPUs (Intel Xeon).", "r²SCAN+rVV10 single point (128 atoms, 36 k-points, spin-polarised): 8.9 min on 16 vCPUs (AMD EPYC).", "Together these used 13 vCPU-hours."]}}